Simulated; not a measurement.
{"formula": "AlGeSe3", "space_group": "P-31m", "property": "band gap", "method": {"name": "HSE06, without phonons or spin–orbit coupling, but for the values that name the coupling", "program": "dft", "known_error": "In our tests on 150 semiconductors to which it gave 1 to 4 eV, HSE06 missed the measured gap by 0.3 eV on average, and was up to about 1 eV too narrow in ionic ones."}, "notes": ["HSE06's band edges were sought on its k-mesh, at points where the ground state's bands lie at or near their edges, and where its own levels pointed to a narrower gap. So a place that symmetry doesn't fix is usually taken from those bands, and is only rough.", "Coordinates of k are in the reciprocal axes of the conventional cell."], "structure": {"cell": {"a": 6.364, "c": 6.694}, "sites": [["Al", "2c", "1/3", "2/3", 0], ["Ge", "2e", 0, 0, 0.174], ["Se", "6k", 0.3641, 0, 0.2441]], "relaxed_in": "r²SCAN+rVV10", "starting_structure": "a calculated one, made by putting other elements into a structure from the Materials Project or the Crystallography Open Database and relaxing it with the learned potential PET-OMat"}, "values": {"band_gap_eV": 2.08, "gap_type": "indirect", "valence_top_at": "near k = (0.24, 0.19, 0.11)", "conduction_bottom_at": "Γ", "least_direct_gap_eV": 2.52, "least_direct_gap_at": "Γ", "band_gap_with_spin_orbit_eV": 2.08}, "ground_state": {"method": "r²SCAN+rVV10", "program": "dft", "energy_above_hull_meV_per_atom": 12, "band_gap_eV": 1.68, "magnetic_order": "none"}, "notes_on_the_results": {"notes": ["Spin–orbit coupling doesn't change the gap in r²SCAN on this structure, and so is taken not to change HSE06's."]}, "run_times": {"this_property": ["HSE06 single point with band energies (10 atoms, 4×4×4 k-mesh, bands at 3 k-points): 33 s on 16 vCPUs (AMD EPYC).", "r²SCAN single point, 2 runs (10 atoms): 4 s (4×4×4 k-mesh) and 13 s (192 k-points) on 4 vCPUs (Intel Xeon 6975P-C).", "r²SCAN single point with band energies, 3 runs (10 atoms, 4×4×4 k-mesh): from 12 s (bands at 55 k-points) to 23 s (bands at 12 k-points) on 4 vCPUs (Intel Xeon), summing to 56 s.", "r²SCAN+SOC single point with band energies (10 atoms, 4×4×4 k-mesh, with a search for the band edges over many further k-points): 19 s on 16 vCPUs (Intel Xeon).", "Together these used 19 vCPU-minutes.", "Of these, the runs added for a study of the band edges with spin–orbit coupling (methods run: r²SCAN, r²SCAN+SOC) used 9.9 vCPU-minutes.", "A calculation may also rest on runs that weren't added for it."]}}